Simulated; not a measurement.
{"formula": "Cu6SnO8", "space_group": "Fm-3m", "property": "Bader charges", "method": {"name": "r²SCAN+U (U = 3 eV on Cu), with Bader's analysis of the density", "program": "our DFT code", "known_error": "In our tests on over 100 crystals, our DFT code's and VASP's mean charges of an element differed by 0.01 e in the median, and by about 0.3 e at most, in perchlorates, where our DFT code's match a calculation with all the electrons."}, "notes": ["A Bader charge is not an oxidation state: in a salt it's usually smaller, and in an alloy it also counts how the atoms share the space.", "Our own script averages the atoms' charges, and gives any maximum of the density on a bond between two like atoms of a non-metal or metalloid to those atoms.", "The values leave out spin–orbit coupling.", "The remaining notes are on the crystal's structure and ground state.", "In our tests on ten oxides and oxychlorides of divalent Cu, the gap in r²SCAN with a U missed measured ones by 0.4 eV on average, and was from 1.0 too narrow to 0.4 too wide.", "r²SCAN+U can choose the wrong magnetic order, or give one to a crystal that really has none."], "caution": "The crystal's structure or ground state is in some doubt; see the notes after the results.", "values": {"mean_charges_e": {"Cu": 1.12, "Sn": 2.52, "O": -1.15}, "mean_basin_volumes_Å3": {"Cu": 13.9, "Sn": 10.1, "O": 11.7}}, "structure": {"cell": {"a": 9.167}, "sites": [["Cu", "24d", 0, 0.25, 0.25], ["Sn", "4a", 0, 0, 0], ["O", "32f", 0.1391, 0.1391, 0.1391]], "relaxed_in": "r²SCAN+U (U = 3 eV on Cu)", "starting_structure": "a calculated one from the Materials Project"}, "ground_state": {"method": "r²SCAN+U", "program": "our DFT code", "energy_above_hull_meV_per_atom": 57, "magnetic_order": "antiferromagnetic"}, "notes_on_the_results": {"notes": ["The basins leave out 3% of the cell, where the density is under 0.001 electrons per bohr³.", "The remaining notes are on the crystal's structure and ground state.", "The crystal's relaxation began in space group R-3m with 15 atoms in the primitive cell, and ended within 0.03 Å of the higher symmetry of space group Fm-3m.", "In its magnetic order, a distortion shifts atoms by up to 0.07 Å, which is averaged out in the structure that is given."]}, "run_times": {"this_property": ["Our DFT code, r²SCAN+U single point with Bader charges (30 atoms, 108 k-points, spin-polarised): 94 s on 16 vCPUs (AMD EPYC)."]}}